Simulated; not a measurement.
{"title": "The binding of Si–C pairs in Cu", "host": {"structure": "face-centred cubic", "space_group": "Fm-3m (225)", "sites_in_the_supercell": 108, "its_shortest_side_Å": 10.7}, "method": "Plane-wave PAW DFT in VASP 6.6.1, at 0 K and with no zero-point energy, in one periodic supercell of the ideal crystal. The learned potential PET-MAD proposed starts, and r²SCAN relaxed them. PBEsol and RPBE are single points on those structures, scaled to each one's own volume, and might themselves prefer others. All three share r²SCAN's corrections for a denser k-mesh and for elastic images. Relaxations were at a fixed lattice, at 420 eV on a 2×2×2 shifted mesh. The pairs' began shaken, and any symmetry that they nearly ended with was then made exact. The guests' values are from final single points at 500 eV, on a 4×4×4 shifted mesh, with Gaussian smearing of 0.2 eV extrapolated to none. The denser mesh is 6×6×6 shifted, with r²SCAN's density held, so VASP warns of its stress and forces, which aren't used. The potential relaxed 33 placings of the pair, and r²SCAN 3 of those: the nearest few, and the potential's lowest. So a lower form, or a bound one further apart, can have been missed. Sites are compared without the correction for images, with a replaced atom going to the bulk. No run with a guest had spin.", "definitions": "A binding energy is the total energy of the two lone guests' cells, less that of the pair's cell and the perfect one, so it's positive where they attract. It's corrected for each cell's elastic energy with its periodic images, by point dipoles in an anisotropic continuum, from r²SCAN's stresses and stiffness in all three methods. Each guest is on the site that r²SCAN found lowest for it alone, of those listed as tried, and may shift in a pair. Only the lowest place of each sort is given, and another, such as a second kind of void, can lie within 0.03 eV. The host lacks only the atoms that the guests replace. No further vacancy, antisite or third guest takes part, and nothing precipitates, though any of those may lie far lower. Spins are collinear, with no spin–orbit coupling. A relaxation volume is that by which the free crystal would swell, and a moment is that in the atom's own sphere. A guest's neighbours are the host's atoms up to 0.35 Å beyond its nearest. A lone guest's offset of under 0.1 Å from its site may only be left from a shaken start.", "lab_check": "Pairs of a substitutional and an interstitial guest missed our mark against measurements. For O with Ti, V and Ta in Nb, r²SCAN binds too weakly by 0.19, 0.14 and 0.24 eV (27, 25 and 80%), so its mean error is 37% of their mean binding, where the mark was 30%. The signs and the order are right. Those measurements (Lauf and Altstetter, Acta Metall. 27, 1979) rest on a model of trapping in alloys of a few per cent. No other host, and no interstitial but O, was checked.", "known_errors": "The cell's size is probably the largest error. Going from 108 to 256 atoms moved r²SCAN's binding energy of the closest pair by 0.004 eV (2%) for Al–Al in Cu and 0.005 (10%) for Cu–Cu in Al, but by 0.08 (48%) for Ti–O in Al, whose greatest fell by 0.06 (60%). So one of under about 0.1 eV may be the cell's, even where the methods agree. Relaxing at the coarser settings can leave 0.02 eV, which is 20% of a weak binding of 0.1 eV. In five cases, denser meshes moved r²SCAN's by up to 0.024 eV (at most 14% of a case's largest), and the other two methods', with the shared correction, by up to 0.04 (at most 42%). In two, a higher cutoff with harder datasets moved them by up to 0.008 eV (5%). Those tests moved a lone guest's relaxation volume by up to 1.3 Å³ (20%). A harder search with the same potential, from another seed, found no lower pair in 6 of 6 cases. All these tests were in Al or Cu, but for one of the self-consistent mesh in Mo. Halving the smearing moves a binding energy by 0.005 eV on average (5% of a weak one), and by up to 0.025. No second code has repeated these values.", "host's_volume_per_atom_Å³": {"r²SCAN": 11.39, "PBEsol": 11.31, "RPBE": 12.41}, "lone_guests_in_r²SCAN": {"Si": {"site": "in place of Cu", "neighbours_Å": "12 Cu at 2.52", "off_its_site_Å": 0.0, "Bader_charge": 0.11, "principal_elastic_dipoles_eV": [0.8, 0.8, 0.8]}, "C": {"site": "between the sites", "other_sites_tried_eV_above_it": {"off-centre in a vacancy of Cu": 0.98}, "neighbours_Å": "6 Cu at 1.91", "Bader_charge": -0.93, "relaxation_volume_Å³": 9.6, "principal_elastic_dipoles_eV": [9.8, 9.8, 9.8]}}, "pairs": [{"distance_Å": 1.84, "binding_energy_eV": {"r²SCAN": 0.081, "PBEsol": 0.066, "RPBE": 0.181}, "of_which_the_corrections_eV": {"for_images": 0.004, "to_the_densest_mesh": 0.003}, "r²SCAN": {"shared_neighbours": 0, "host's_largest_move_Å": 0.15, "Si": {"neighbours_Å": "4 Cu at 2.37, 4 Cu at 2.55", "off_its_site_Å": 0.3, "Bader_charge": 0.88}, "C": {"neighbours_Å": "4 Cu at 1.95, 1 Cu at 2.03", "Bader_charge": -1.48}}}, {"distance_Å": 3.29, "binding_energy_eV": {"r²SCAN": -0.132, "PBEsol": -0.121, "RPBE": -0.086}, "of_which_the_corrections_eV": {"for_images": 0.005, "to_the_densest_mesh": 0.009}, "r²SCAN": {"shared_neighbours": 3, "host's_largest_move_Å": 0.15, "Si": {"neighbours_Å": "3 Cu at 2.47, 6 Cu at 2.53, 3 Cu at 2.58", "off_its_site_Å": 0.1, "Bader_charge": 0.11}, "C": {"neighbours_Å": "3 Cu at 1.89, 3 Cu at 1.93", "Bader_charge": -0.94}}}, {"distance_Å": 4.04, "binding_energy_eV": {"r²SCAN": 0.009, "PBEsol": 0.005, "RPBE": 0.018}, "of_which_the_corrections_eV": {"for_images": 0.002, "to_the_densest_mesh": 0.007}, "r²SCAN": {"shared_neighbours": 1, "host's_largest_move_Å": 0.13, "Si": {"neighbours_Å": "1 Cu at 2.46, 1 Cu at 2.48, 4 Cu at 2.51, 1 Cu at 2.52, 1 Cu at 2.53, 2 Cu at 2.54, 2 Cu at 2.55", "off_its_site_Å": 0.04, "Bader_charge": 0.11}, "C": {"neighbours_Å": "2 Cu at 1.90, 3 Cu at 1.91, 1 Cu at 1.92", "Bader_charge": -0.94}}}], "greatest_binding_energy_of_these_eV": {"r²SCAN": 0.081, "PBEsol": 0.066, "RPBE": 0.181}, "the_methods'_agreement": {"the_closest_form": "attracts in r²SCAN, PBEsol and RPBE", "each_method's_lowest_form": "attracts in r²SCAN, PBEsol and RPBE", "methods_that_prefer_another_form_than_r²SCAN's_by_over_0.02_eV": "none"}, "pairing_constant": {"about": "The number of pairs over the product of the lone guests' numbers, all three counted per host atom, in a dilute solution at equilibrium. It's summed over the listed forms that bind, each by its number of orientations, and has no vibrational or magnetic entropy, so it's good only to an order of magnitude at best. It's less sure where a lone guest rattles on its site, as F does in Cu, whose 24 orientations could as well count as one. The guests may not move fast enough to reach it.", "log10_at_100_°C": {"r²SCAN": 2.0, "PBEsol": 1.9, "RPBE": 3.2}, "log10_at_400_°C": {"r²SCAN": 1.7, "PBEsol": 1.7, "RPBE": 2.2}}, "atoms_near_r²SCAN's_lowest_pair_Å": "Si 0.00 0.00 0.00; C 0.00 0.00 1.84; Cu 1.92 0.00 2.13; Cu -1.92 0.00 2.13; Cu 0.00 1.92 2.13; Cu 0.00 -1.92 2.13; Cu 0.00 0.00 3.87; Cu 1.82 0.00 -1.52; Cu -1.82 0.00 -1.52; Cu 0.00 1.82 -1.52; Cu 0.00 -1.82 -1.52; Cu 1.80 1.80 0.28; Cu -1.80 1.80 0.28; Cu 1.80 -1.80 0.28; Cu -1.80 -1.80 0.28; Cu 1.82 1.82 3.89; Cu -1.82 1.82 3.89; Cu 1.82 -1.82 3.89; Cu -1.82 -1.82 3.89; Cu 0.00 0.00 -3.32", "run_times": ["a reference's energy against its size, by r²SCAN in VASP (1 atoms): 138 s on 32 vCPUs (AMD EPYC).", "a reference's energy against its size, by PBEsol in VASP (1 atoms): 50 s on 32 vCPUs (AMD EPYC).", "a reference's energy against its size, by RPBE in VASP (1 atoms): 55 s on 32 vCPUs (AMD EPYC).", "a relaxation by r²SCAN at the quick settings, in VASP, 9 runs (108 to 109 atoms): 539 to 1,865 s each on 32 vCPUs (AMD EPYC, Intel Xeon).", "the strained host, for its stiffness, by r²SCAN in VASP, 6 runs (1 atoms): 391 to 592 s each on 32 vCPUs (AMD EPYC).", "tests of the perfect cell for a distortion and a moment, by r²SCAN in VASP (108 atoms): 4,659 s on 32 vCPUs (AMD EPYC).", "a single point by r²SCAN at the final settings, and on a denser mesh with its density held, in VASP, 7 runs (108 to 109 atoms): 1,331 to 6,574 s each on 32 vCPUs (AMD EPYC, Intel Xeon).", "a search with the learned potential PET-MAD, 6 runs: 33 to 175 s each on 8 vCPUs (AMD EPYC, Intel Xeon).", "a single point by PBEsol at the final settings, in VASP, 6 runs (108 to 109 atoms): 366 to 1,729 s each on 32 vCPUs (AMD EPYC, Intel Xeon).", "a single point by RPBE at the final settings, in VASP, 6 runs (108 to 109 atoms): 449 to 2,521 s each on 32 vCPUs (AMD EPYC, Intel Xeon)."]}